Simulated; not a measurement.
{"formula": "HfFe3Zn9", "space_group": "C2/m", "property": "plasma frequency and Fermi velocity", "method": {"name": "r²SCAN", "program": "The DFT code and BoltzTraP2 26.3.1", "known_error": "In our tests on 28 metals, its plasma frequencies missed the measured ones by 13% in the median and were mostly too high, most of all in the magnets Fe and FeSn, at 1.7 and 2.6 times the measured."}, "notes": ["BoltzTraP2 interpolated the bands from 870 irreducible k-points. The sums over the Fermi surface are at 300 K, without spin–orbit coupling. The plasma frequency is Drude's, unscreened. All electrons are taken to have one mean free path λ, which isn't calculated. Correlations that make electrons heavier are left out.", "These are the figures of the magnetic order that is given, and can change much with that order.", "The remaining notes are on the crystal's structure and ground state.", "r²SCAN puts the magnetic metals Cr, Fe and Co too low in energy beside many of their compounds, so one that has been made can seem unstable, most of all where that element is among its competing phases.", "r²SCAN can give a metal moments that are too large, or that the real one lacks, and can choose the wrong order."], "structure": {"cell": {"a": 5.03, "b": 12.085, "c": 6.501, "beta": 111.71}, "sites": [["Hf", "2a", 0, 0, 0], ["Fe", "2c", 0, 0, 0.5], ["Fe", "4e", 0.25, 0.25, 0], ["Zn", "2d", 0, 0.5, 0.5], ["Zn", "8j", 0.1089, 0.3911, 0.216], ["Zn", "8j", 0.1572, 0.1716, 0.3388]], "relaxed_in": "r²SCAN", "starting_structure": "a calculated one from the Alexandria database"}, "values": {"plasma_frequency_eV": 2.96, "rms_fermi_velocity_1e5_m_per_s": 3.55, "resistivity_times_mean_free_path_1e-16_ohm_m2": 21.4, "lowest_plasma_frequency_eV": 2.82, "highest_plasma_frequency_eV": 3.2, "resistivity_times_mean_free_path_along_best_axis_1e-16_ohm_m2": 19.0, "resistivity_times_mean_free_path_along_worst_axis_1e-16_ohm_m2": 23.9, "spin_polarisation_of_current_percent": -2}, "ground_state": {"method": "r²SCAN", "program": "dft", "energy_above_hull_meV_per_atom": 73, "magnetic_order": "ferrimagnetic"}, "notes_on_the_results": {"notes": ["The plasma frequency is 3.20 eV at 17° from [10−1], 2.85 at 2° from [101] and 2.82 along b, with a root mean square of 2.96.", "The resistivity times λ is 19.0 × 10⁻¹⁶ Ω m² at 8° from [10−1], 21.8 at 8° from [101] and 23.9 along b, with a harmonic mean of 21.4.", "The mean plasma frequency is 2.07 eV for the majority spin and 2.12 eV for the minority spin, which add in squares. In these sums the two spins have 0.15 and 0.22 states per eV and atom, with root-mean-square velocities of 3.90 and 3.30 × 10⁵ m/s. With one relaxation time, the current's spin polarisation is 2%, in favour of the minority spin."]}, "run_times": {"this_property": ["r²SCAN single point with band energies, 6 runs (13 atoms, 480 k-points, spin-polarised): from 42 s (bands at 318 k-points) to 99 s (bands at 320 k-points) on 16 vCPUs, summing to 6.7 min.", "BoltzTraP2, band interpolation and Boltzmann transport, 3 runs (13 atoms, 13 bands): from 4 s (124 irreducible k-points) to 7 s (870 irreducible k-points) on 4 vCPUs (AMD EPYC), summing to 16 s.", "Together these used 1.8 vCPU-hours."]}}